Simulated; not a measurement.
{"material": "amorphous Si₀.₆La₀.₄O₁.₈ on GaN", "family": "amorphous insulators on GaN and silicon carbide", "design": {"channel": "GaN", "host": "Si", "guest": "La", "share": 0.4, "nitrogen": 0}, "what": "one periodic stack of amorphous Si₀.₆La₀.₄O₁.₈ and GaN(0001), with two interfaces", "formula": "Ga120La16H18N120O81Si24", "method": "Quenched from the melt with the learned potential PET-MAD, and partly relaxed in r²SCAN with the channel's inner planes held. The barriers use this stack's line-up, HSE06 edges for the channel, and dielectric-dependent PBE0 edges for the vibrating glass. The channel is two mirrored halves, whose backs are capped with hydrogen and face each other across a gap.", "check_against_measurements": {"summary": "Barriers for holes were compared with 18 photoemission values from three groups, mostly of simple oxides on GaN. A change of insulator within one group's values was 0.63 eV off, against 1.03 eV for predicting no change, but among the metal oxides alone it was hardly better than predicting no change. Barriers for electrons failed the same check (1.6 eV off, no better than no change), and oxynitrides, the interface's own dipole and the other properties are unchecked.", "properties": {"barrier for holes": {"bar": "missed, with an error in a change of 0.63 eV, where 0.5 was allowed and predicting no change gives 1.03", "least_change_taken_as_resolved": "0.65 eV"}}, "failed": {"barrier for electrons": "an error in a change of 1.63 eV, against a bar of 0.50 and 1.60 for predicting no change"}}, "known_limit": "Against 12 measured cases on GaN and SiC, ten of this method's conduction edges were within about 0.8 eV, as often high as low. MgO's was about 3 eV too low, and that of an oxide of Al and Ti 1.5 eV too high. So a change in the barrier for electrons between insulators was no better than predicting none.", "caveats": ["By our own rule, a cell is partly crystallised if its cations' strongest Bragg peak is over half a perfect crystal's. Glassy ones have 0.15 to 0.4 of it, and some lie between.", "The hybrid's gaps of these glasses can miss those of real films by about 2 eV either way. Silica's is 9.9 eV against a measured 8.9 (Afanas'ev and Stesmans, 2000), and MgO's barriers on GaN are 2.3 eV for holes and 0.1 for electrons, against a measured 1.2 and 2.8 (Supardan and colleagues, 2019)."], "against_photoemission": "This very pair wasn't compared. In the check's SiO₂ on GaN, the barrier for holes is within 0.1 eV of the median of 2 series of measurements (whose values span 1.2 eV). This design may miss by another amount.", "quench_ps": 13.8, "partly_crystallised": false, "strongest_bragg_peak_of_the_cations": 0.233, "barriers_ev": {"electrons": 3.326, "holes": 0.874}, "r2scan_gap_at_one_k_point_ev": 1.88, "largest_force_left_ev_angstrom": 0.057, "structure_from_learned_potential": {"lattice_angstrom": [[9.567, 5.524, 0.0], [-9.567, 5.524, 0.0], [0.0, 0.0, 47.443]], "sites_fractional": [["Ga", 0.9992, 0.5015, 0.5838], ["Ga", 0.1643, 0.8335, 0.59], ["Ga", 0.0008, 0.999, 0.59], ["Ga", 0.1627, 0.33, 0.5897], ["Ga", 0.3327, 0.6663, 0.5908], ["Ga", 0.3373, 0.1639, 0.5939], ["Ga", 0.4885, 0.4984, 0.5921], ["Ga", 0.6715, 0.8403, 0.5952], ["Ga", 0.493, 0.9919, 0.5911], ["Ga", 0.6635, 0.337, 0.5898], ["Ga", 0.8311, 0.6675, 0.5901], ["Ga", 0.8262, 0.1706, 0.5912], ["N", 0.1673, 0.668, 0.5772], ["N", 0.3303, 0.9981, 0.5773], ["N", 0.1704, 0.1657, 0.5788], ["N", 0.3274, 0.4986, 0.5765], ["N", 0.502, 0.8306, 0.5785], ["N", 0.4958, 0.3358, 0.5786], ["N", 0.6608, 0.6661, 0.5799], ["N", 0.836, 0.0073, 0.5785], ["N", 0.6579, 0.1647, 0.578], ["N", 0.8332, 0.5028, 0.5763], ["N", 0.9969, 0.8323, 0.5761], ["N", 0.9959, 0.3324, 0.5771], ["Ga", 0.1688, 0.6687, 0.5355], ["Ga", 0.3334, 0.0006, 0.5366], ["Ga", 0.168, 0.166, 0.537], ["Ga", 0.3333, 0.5001, 0.5361], ["Ga", 0.5013, 0.8332, 0.5371], ["Ga", 0.4983, 0.3335, 0.537], ["Ga", 0.665, 0.667, 0.5376], ["Ga", 0.8332, 0.0003, 0.5371], ["Ga", 0.6652, 0.1659, 0.5366], ["Ga", 0.832, 0.5007, 0.5351], ["Ga", 0.9997, 0.8333, 0.5358], ["Ga", 0.9995, 0.3314, 0.5355], ["N", 0.0, 0.5, 0.5232], ["N", 0.1667, 0.8333, 0.5232], ["N", 0.0, 0.0, 0.5232], ["N", 0.1667, 0.3333, 0.5232], ["N", 0.3333, 0.6667, 0.5232], ["N", 0.3333, 0.1667, 0.5232], ["N", 0.5, 0.5, 0.5232], ["N", 0.6667, 0.8333, 0.5232], ["N", 0.5, 0.0, 0.5232], ["N", 0.6667, 0.3333, 0.5232], ["N", 0.8333, 0.6667, 0.5232], ["N", 0.8333, 0.1667, 0.5232], ["Ga", 0.0, 0.5, 0.4819], ["Ga", 0.1667, 0.8333, 0.4819], ["Ga", 0.0, 0.0, 0.4819], ["Ga", 0.1667, 0.3333, 0.4819], ["Ga", 0.3333, 0.6667, 0.4819], ["Ga", 0.3333, 0.1667, 0.4819], ["Ga", 0.5, 0.5, 0.4819], ["Ga", 0.6667, 0.8333, 0.4819], ["Ga", 0.5, 0.0, 0.4819], ["Ga", 0.6667, 0.3333, 0.4819], ["Ga", 0.8333, 0.6667, 0.4819], ["Ga", 0.8333, 0.1667, 0.4819], ["N", 0.1667, 0.6667, 0.4684], ["N", 0.3333, 1.0, 0.4684], ["N", 0.1667, 0.1667, 0.4684], ["N", 0.3333, 0.5, 0.4684], ["N", 0.5, 0.8333, 0.4684], ["N", 0.5, 0.3333, 0.4684], ["N", 0.6667, 0.6667, 0.4684], ["N", 0.8333, 1.0, 0.4684], ["N", 0.6667, 0.1667, 0.4684], ["N", 0.8333, 0.5, 0.4684], ["N", 0.0, 0.8333, 0.4684], ["N", 1.0, 0.3333, 0.4684], ["Ga", 0.1667, 0.6667, 0.4272], ["Ga", 0.3333, 1.0, 0.4272], ["Ga", 0.1667, 0.1667, 0.4272], ["Ga", 0.3333, 0.5, 0.4272], ["Ga", 0.5, 0.8333, 0.4272], ["Ga", 0.5, 0.3333, 0.4272], ["Ga", 0.6667, 0.6667, 0.4272], ["Ga", 0.8333, 1.0, 0.4272], ["Ga", 0.6667, 0.1667, 0.4272], ["Ga", 0.8333, 0.5, 0.4272], ["Ga", 0.0, 0.8333, 0.4272], ["Ga", 1.0, 0.3333, 0.4272], ["N", 0.0, 0.5, 0.4137], ["N", 0.1667, 0.8333, 0.4137], ["N", 0.0, 0.0, 0.4137], ["N", 0.1667, 0.3333, 0.4137], ["N", 0.3333, 0.6667, 0.4137], ["N", 0.3333, 0.1667, 0.4137], ["N", 0.5, 0.5, 0.4137], ["N", 0.6667, 0.8333, 0.4137], ["N", 0.5, 0.0, 0.4137], ["N", 0.6667, 0.3333, 0.4137], ["N", 0.8333, 0.6667, 0.4137], ["N", 0.8333, 0.1667, 0.4137], ["Ga", 0.0, 0.5, 0.3724], ["Ga", 0.1667, 0.8333, 0.3724], ["Ga", 0.0, 0.0, 0.3724], ["Ga", 0.1667, 0.3333, 0.3724], ["Ga", 0.3333, 0.6667, 0.3724], ["Ga", 0.3333, 0.1667, 0.3724], ["Ga", 0.5, 0.5, 0.3724], ["Ga", 0.6667, 0.8333, 0.3724], ["Ga", 0.5, 0.0, 0.3724], ["Ga", 0.6667, 0.3333, 0.3724], ["Ga", 0.8333, 0.6667, 0.3724], ["Ga", 0.8333, 0.1667, 0.3724], ["N", 0.1667, 0.6667, 0.3589], ["N", 0.3333, 1.0, 0.3589], ["N", 0.1667, 0.1667, 0.3589], ["N", 0.3333, 0.5, 0.3589], ["N", 0.5, 0.8333, 0.3589], ["N", 0.5, 0.3333, 0.3589], ["N", 0.6667, 0.6667, 0.3589], ["N", 0.8333, 1.0, 0.3589], ["N", 0.6667, 0.1667, 0.3589], ["N", 0.8333, 0.5, 0.3589], ["N", 0.0, 0.8333, 0.3589], ["N", 1.0, 0.3333, 0.3589], ["H", 0.3333, 1.0, 0.3374], ["H", 0.1667, 0.1667, 0.3374], ["H", 0.3333, 0.5, 0.3374], ["H", 0.5, 0.8333, 0.3374], ["H", 0.6667, 0.6667, 0.3374], ["H", 0.6667, 0.1667, 0.3374], ["H", 0.8333, 0.5, 0.3374], ["H", 0.0, 0.8333, 0.3374], ["H", 1.0, 0.3333, 0.3374], ["Ga", 0.9972, 0.4948, 0.0041], ["Ga", 0.1634, 0.8244, 1.0], ["Ga", 0.9988, 0.9975, 0.9984], ["Ga", 0.1672, 0.3304, 0.0031], ["Ga", 0.3318, 0.6626, 0.0026], ["Ga", 0.333, 0.1582, 0.9988], ["Ga", 0.5014, 0.4941, 0.9982], ["Ga", 0.6643, 0.8294, 0.9983], ["Ga", 0.5036, 0.0036, 0.001], ["Ga", 0.6696, 0.3335, 0.0015], ["Ga", 0.8355, 0.6671, 0.9997], ["Ga", 0.8345, 0.163, 0.0013], ["N", 0.1659, 0.6632, 0.0154], ["N", 0.3317, 0.9926, 0.0126], ["N", 0.1684, 0.1621, 0.0124], ["N", 0.3378, 0.4976, 0.0142], ["N", 0.4984, 0.8342, 0.013], ["N", 0.498, 0.3252, 0.0131], ["N", 0.6668, 0.6632, 0.0123], ["N", 0.832, 0.9942, 0.0129], ["N", 0.6675, 0.1655, 0.0146], ["N", 0.8328, 0.5012, 0.0144], ["N", 0.001, 0.8334, 0.013], ["N", 0.999, 0.3268, 0.0156], ["Ga", 0.167, 0.6671, 0.0557], ["Ga", 0.3331, 0.9991, 0.0545], ["Ga", 0.1668, 0.1651, 0.0544], ["Ga", 0.3349, 0.4998, 0.0551], ["Ga", 0.5005, 0.8339, 0.0547], ["Ga", 0.4993, 0.3324, 0.0544], ["Ga", 0.6665, 0.6661, 0.0539], ["Ga", 0.8332, 0.9987, 0.0543], ["Ga", 0.6669, 0.1666, 0.0554], ["Ga", 0.8329, 0.5007, 0.0554], ["Ga", 0.9999, 0.8335, 0.0544], ["Ga", 0.9996, 0.332, 0.056], ["N", 0.0, 0.5, 0.0682], ["N", 0.1667, 0.8333, 0.0682], ["N", 0.0, 0.0, 0.0682], ["N", 0.1667, 0.3333, 0.0682], ["N", 0.3333, 0.6667, 0.0682], ["N", 0.3333, 0.1667, 0.0682], ["N", 0.5, 0.5, 0.0682], ["N", 0.6667, 0.8333, 0.0682], ["N", 0.5, 0.0, 0.0682], ["N", 0.6667, 0.3333, 0.0682], ["N", 0.8333, 0.6667, 0.0682], ["N", 0.8333, 0.1667, 0.0682], ["Ga", 0.0, 0.5, 0.1095], ["Ga", 0.1667, 0.8333, 0.1095], ["Ga", 0.0, 0.0, 0.1095], ["Ga", 0.1667, 0.3333, 0.1095], ["Ga", 0.3333, 0.6667, 0.1095], ["Ga", 0.3333, 0.1667, 0.1095], ["Ga", 0.5, 0.5, 0.1095], ["Ga", 0.6667, 0.8333, 0.1095], ["Ga", 0.5, 0.0, 0.1095], ["Ga", 0.6667, 0.3333, 0.1095], ["Ga", 0.8333, 0.6667, 0.1095], ["Ga", 0.8333, 0.1667, 0.1095], ["N", 0.1667, 0.6667, 0.123], ["N", 0.3333, 1.0, 0.123], ["N", 0.1667, 0.1667, 0.123], ["N", 0.3333, 0.5, 0.123], ["N", 0.5, 0.8333, 0.123], ["N", 0.5, 0.3333, 0.123], ["N", 0.6667, 0.6667, 0.123], ["N", 0.8333, 1.0, 0.123], ["N", 0.6667, 0.1667, 0.123], ["N", 0.8333, 0.5, 0.123], ["N", 0.0, 0.8333, 0.123], ["N", 1.0, 0.3333, 0.123], ["Ga", 0.1667, 0.6667, 0.1642], ["Ga", 0.3333, 1.0, 0.1642], ["Ga", 0.1667, 0.1667, 0.1642], ["Ga", 0.3333, 0.5, 0.1642], ["Ga", 0.5, 0.8333, 0.1642], ["Ga", 0.5, 0.3333, 0.1642], ["Ga", 0.6667, 0.6667, 0.1642], ["Ga", 0.8333, 1.0, 0.1642], ["Ga", 0.6667, 0.1667, 0.1642], ["Ga", 0.8333, 0.5, 0.1642], ["Ga", 0.0, 0.8333, 0.1642], ["Ga", 1.0, 0.3333, 0.1642], ["N", 0.0, 0.5, 0.1777], ["N", 0.1667, 0.8333, 0.1777], ["N", 0.0, 0.0, 0.1777], ["N", 0.1667, 0.3333, 0.1777], ["N", 0.3333, 0.6667, 0.1777], ["N", 0.3333, 0.1667, 0.1777], ["N", 0.5, 0.5, 0.1777], ["N", 0.6667, 0.8333, 0.1777], ["N", 0.5, 0.0, 0.1777], ["N", 0.6667, 0.3333, 0.1777], ["N", 0.8333, 0.6667, 0.1777], ["N", 0.8333, 0.1667, 0.1777], ["Ga", 0.0, 0.5, 0.219], ["Ga", 0.1667, 0.8333, 0.219], ["Ga", 0.0, 0.0, 0.219], ["Ga", 0.1667, 0.3333, 0.219], ["Ga", 0.3333, 0.6667, 0.219], ["Ga", 0.3333, 0.1667, 0.219], ["Ga", 0.5, 0.5, 0.219], ["Ga", 0.6667, 0.8333, 0.219], ["Ga", 0.5, 0.0, 0.219], ["Ga", 0.6667, 0.3333, 0.219], ["Ga", 0.8333, 0.6667, 0.219], ["Ga", 0.8333, 0.1667, 0.219], ["N", 0.1667, 0.6667, 0.2325], ["N", 0.3333, 1.0, 0.2325], ["N", 0.1667, 0.1667, 0.2325], ["N", 0.3333, 0.5, 0.2325], ["N", 0.5, 0.8333, 0.2325], ["N", 0.5, 0.3333, 0.2325], ["N", 0.6667, 0.6667, 0.2325], ["N", 0.8333, 1.0, 0.2325], ["N", 0.6667, 0.1667, 0.2325], ["N", 0.8333, 0.5, 0.2325], ["N", 0.0, 0.8333, 0.2325], ["N", 1.0, 0.3333, 0.2325], ["H", 0.3333, 1.0, 0.254], ["H", 0.1667, 0.1667, 0.254], ["H", 0.3333, 0.5, 0.254], ["H", 0.5, 0.8333, 0.254], ["H", 0.6667, 0.6667, 0.254], ["H", 0.6667, 0.1667, 0.254], ["H", 0.8333, 0.5, 0.254], ["H", 0.0, 0.8333, 0.254], ["H", 1.0, 0.3333, 0.254], ["O", 0.1642, 0.3516, 0.9637], ["La", 0.6816, 0.4859, 0.9261], ["O", 0.7539, 0.1091, 0.7488], ["O", 0.5147, 0.3853, 0.6947], ["O", 0.4377, 0.4883, 0.6314], ["O", 0.1676, 0.6859, 0.8868], ["O", 0.9293, 0.4984, 0.7383], ["O", 0.6193, 0.8086, 0.9615], ["O", 0.3199, 0.118, 0.9594], ["O", 0.1453, 0.4864, 0.9205], ["O", 0.8459, 0.1839, 0.6966], ["O", 0.0273, 0.8534, 0.9197], ["Si", 0.7159, 0.6425, 0.8556], ["Si", 0.007, 0.7323, 0.9424], ["Si", 0.7661, 0.9246, 0.8835], ["O", 0.1084, 0.1172, 0.9086], ["O", 0.8289, 0.0716, 0.8668], ["O", 0.7047, 0.3358, 0.9629], ["La", 0.4756, 0.7586, 0.9285], ["La", 0.213, 0.9634, 0.8687], ["O", 0.3773, 0.8565, 0.8565], ["Si", 0.9572, 0.9524, 0.7227], ["O", 0.9917, 0.828, 0.6727], ["Si", 0.3554, 0.1667, 0.7779], ["O", 0.8102, 0.158, 0.9632], ["O", 0.968, 0.5948, 0.9219], ["Si", 0.2765, 0.6049, 0.7523], ["Si", 0.0325, 0.531, 0.7646], ["La", 0.6593, 0.4119, 0.7348], ["O", 0.606, 0.1744, 0.6592], ["Si", 0.6422, 0.8294, 0.707], ["O", 0.192, 0.604, 0.8354], ["La", 0.8924, 0.7733, 0.785], ["O", 0.7667, 0.8039, 0.8643], ["O", 0.5442, 0.5611, 0.8533], ["O", 0.8085, 0.5985, 0.6992], ["O", 0.5784, 0.0482, 0.8085], ["O", 0.5087, 0.5594, 0.9092], ["O", 0.9747, 0.9764, 0.8064], ["Si", 0.446, 0.0705, 0.6484], ["O", 0.5124, 0.2471, 0.7936], ["O", 0.7052, 0.2866, 0.8362], ["O", 0.6223, 0.203, 0.718], ["O", 0.3035, 0.3706, 0.8804], ["La", 0.6392, 0.5623, 0.6648], ["O", 0.7899, 0.641, 0.8263], ["O", 0.0779, 0.0837, 0.7056], ["O", 0.8707, 0.4066, 0.6671], ["O", 0.8222, 0.2105, 0.6295], ["O", 0.5588, 0.7167, 0.683], ["La", 0.7971, 0.05, 0.7903], ["La", 0.0613, 0.2564, 0.8671], ["O", 0.6109, 0.8929, 0.8918], ["La", 0.314, 0.8514, 0.8065], ["O", 0.3049, 0.6302, 0.629], ["O", 0.125, 0.4515, 0.7555], ["La", 0.3107, 0.3138, 0.9304], ["Si", 0.0542, 0.5415, 0.9025], ["O", 0.0043, 0.0083, 0.9599], ["O", 0.3558, 0.9942, 0.6765], ["O", 0.6083, 0.9574, 0.7024], ["Si", 0.7069, 0.1198, 0.7172], ["Si", 0.1054, 0.1269, 0.8152], ["O", 0.8517, 0.6934, 0.6288], ["La", 0.6033, 0.0927, 0.8752], ["O", 0.5013, 0.4595, 0.9607], ["Si", 0.1483, 0.4855, 0.955], ["O", 0.5342, 0.0711, 0.9578], ["La", 0.0289, 0.4275, 0.6996], ["La", 0.3421, 0.7595, 0.6771], ["O", 0.3686, 0.6318, 0.8778], ["Si", 0.2878, 0.4816, 0.6415], ["Si", 0.7063, 0.1998, 0.949], ["O", 0.2935, 0.0007, 0.7772], ["O", 0.1427, 0.7893, 0.9617], ["Si", 0.7545, 0.2963, 0.6467], ["O", 0.0902, 0.6736, 0.6929], ["O", 0.6455, 0.5901, 0.7633], ["O", 0.7128, 0.8846, 0.6321], ["O", 0.3921, 0.2387, 0.7469], ["O", 0.1591, 0.3396, 0.6281], ["O", 0.7626, 0.5642, 0.8785], ["O", 0.859, 0.6718, 0.9599], ["Si", 0.5792, 0.6902, 0.7674], ["O", 0.4062, 0.6224, 0.7716], ["O", 0.714, 0.2153, 0.9157], ["Si", 0.9955, 0.9835, 0.9267], ["O", 0.3781, 0.9859, 0.9121], ["O", 0.4862, 0.2514, 0.9198], ["O", 0.294, 0.6259, 0.9638], ["O", 0.4515, 0.9517, 0.6289], ["O", 0.8426, 0.932, 0.9132], ["O", 0.3815, 0.1546, 0.6314], ["Si", 0.4232, 0.101, 0.9365], ["Si", 0.0018, 0.8258, 0.6391], ["O", 0.3083, 0.6511, 0.7205], ["O", 0.9479, 0.5239, 0.7922], ["O", 0.912, 0.9624, 0.754], ["O", 0.0108, 0.4793, 0.9662], ["O", 0.0327, 0.2249, 0.8179], ["O", 0.4349, 0.111, 0.8429], ["O", 0.2407, 0.194, 0.7943], ["O", 0.9682, 0.4222, 0.8799], ["O", 0.6712, 0.8019, 0.7916], ["O", 0.1917, 0.682, 0.767], ["La", 0.9234, 0.531, 0.8396], ["O", 0.1497, 0.1151, 0.8474], ["Si", 0.4332, 0.5269, 0.8783], ["Si", 0.2785, 0.692, 0.862], ["Si", 0.5621, 0.1813, 0.8191], ["O", 0.6036, 0.7769, 0.7385], ["O", 0.9956, 0.8227, 0.7257], ["O", 0.2517, 0.4905, 0.6739], ["Si", 0.9732, 0.7179, 0.6984], ["La", 0.8744, 0.0494, 0.6589], ["O", 0.0148, 0.9754, 0.6289], ["La", 0.3273, 0.1679, 0.702], ["O", 0.1181, 0.8167, 0.8323], ["O", 0.1319, 0.8116, 0.6281], ["O", 0.8125, 0.895, 0.7018], ["O", 0.7033, 0.3836, 0.6268]]}, "structure_after_r2scan": {"lattice_angstrom": [[9.567, 5.524, 0.0], [-9.567, 5.524, 0.0], [0.0, 0.0, 47.443]], "sites_fractional": [["Ga", 0.9994, 0.5017, 0.5847], ["Ga", 0.1645, 0.8338, 0.5904], ["Ga", 0.0017, 0.9996, 0.5904], ["Ga", 0.164, 0.3306, 0.5899], ["Ga", 0.3332, 0.6667, 0.5912], ["Ga", 0.3394, 0.1643, 0.5942], ["Ga", 0.4895, 0.4988, 0.5925], ["Ga", 0.6715, 0.8387, 0.5957], ["Ga", 0.4943, 0.9926, 0.5916], ["Ga", 0.665, 0.3367, 0.5899], ["Ga", 0.8314, 0.6671, 0.5903], ["Ga", 0.8269, 0.1697, 0.5914], ["N", 0.1676, 0.6683, 0.5774], ["N", 0.3312, 0.9981, 0.5775], ["N", 0.1719, 0.1661, 0.5789], ["N", 0.3286, 0.4994, 0.5766], ["N", 0.5024, 0.8309, 0.5786], ["N", 0.4973, 0.3363, 0.5787], ["N", 0.6613, 0.6656, 0.5797], ["N", 0.8363, 0.0065, 0.5787], ["N", 0.6592, 0.1647, 0.5778], ["N", 0.8343, 0.5035, 0.5761], ["N", 0.9976, 0.8328, 0.5762], ["N", 0.9966, 0.3327, 0.5772], ["Ga", 0.1686, 0.6686, 0.5359], ["Ga", 0.3335, 0.0006, 0.5369], ["Ga", 0.1682, 0.166, 0.5373], ["Ga", 0.3335, 0.5003, 0.5363], ["Ga", 0.5014, 0.8334, 0.5375], ["Ga", 0.4985, 0.3337, 0.5373], ["Ga", 0.665, 0.6669, 0.5379], ["Ga", 0.8332, 0.0002, 0.5374], ["Ga", 0.6651, 0.1658, 0.5368], ["Ga", 0.8324, 0.5009, 0.5353], ["Ga", 0.9997, 0.8333, 0.5361], ["Ga", 0.9995, 0.3317, 0.5358], ["N", 0.0, 0.5, 0.5232], ["N", 0.1667, 0.8333, 0.5232], ["N", 0.0, 0.0, 0.5232], ["N", 0.1667, 0.3333, 0.5232], ["N", 0.3333, 0.6667, 0.5232], ["N", 0.3333, 0.1667, 0.5232], ["N", 0.5, 0.5, 0.5232], ["N", 0.6667, 0.8333, 0.5232], ["N", 0.5, 0.0, 0.5232], ["N", 0.6667, 0.3333, 0.5232], ["N", 0.8333, 0.6667, 0.5232], ["N", 0.8333, 0.1667, 0.5232], ["Ga", 0.0, 0.5, 0.4819], ["Ga", 0.1667, 0.8333, 0.4819], ["Ga", 0.0, 0.0, 0.4819], ["Ga", 0.1667, 0.3333, 0.4819], ["Ga", 0.3333, 0.6667, 0.4819], ["Ga", 0.3333, 0.1667, 0.4819], ["Ga", 0.5, 0.5, 0.4819], ["Ga", 0.6667, 0.8333, 0.4819], ["Ga", 0.5, 0.0, 0.4819], ["Ga", 0.6667, 0.3333, 0.4819], ["Ga", 0.8333, 0.6667, 0.4819], ["Ga", 0.8333, 0.1667, 0.4819], ["N", 0.1667, 0.6667, 0.4684], ["N", 0.3333, 1.0, 0.4684], ["N", 0.1667, 0.1667, 0.4684], ["N", 0.3333, 0.5, 0.4684], ["N", 0.5, 0.8333, 0.4684], ["N", 0.5, 0.3333, 0.4684], ["N", 0.6667, 0.6667, 0.4684], ["N", 0.8333, 1.0, 0.4684], ["N", 0.6667, 0.1667, 0.4684], ["N", 0.8333, 0.5, 0.4684], ["N", 0.0, 0.8333, 0.4684], ["N", 1.0, 0.3333, 0.4684], ["Ga", 0.1667, 0.6667, 0.4272], ["Ga", 0.3333, 1.0, 0.4272], ["Ga", 0.1667, 0.1667, 0.4272], ["Ga", 0.3333, 0.5, 0.4272], ["Ga", 0.5, 0.8333, 0.4272], ["Ga", 0.5, 0.3333, 0.4272], ["Ga", 0.6667, 0.6667, 0.4272], ["Ga", 0.8333, 1.0, 0.4272], ["Ga", 0.6667, 0.1667, 0.4272], ["Ga", 0.8333, 0.5, 0.4272], ["Ga", 0.0, 0.8333, 0.4272], ["Ga", 1.0, 0.3333, 0.4272], ["N", 0.0, 0.5, 0.4137], ["N", 0.1667, 0.8333, 0.4137], ["N", 0.0, 0.0, 0.4137], ["N", 0.1667, 0.3333, 0.4137], ["N", 0.3333, 0.6667, 0.4137], ["N", 0.3333, 0.1667, 0.4137], ["N", 0.5, 0.5, 0.4137], ["N", 0.6667, 0.8333, 0.4137], ["N", 0.5, 0.0, 0.4137], ["N", 0.6667, 0.3333, 0.4137], ["N", 0.8333, 0.6667, 0.4137], ["N", 0.8333, 0.1667, 0.4137], ["Ga", 0.0, 0.5, 0.3724], ["Ga", 0.1667, 0.8333, 0.3724], ["Ga", 0.0, 0.0, 0.3724], ["Ga", 0.1667, 0.3333, 0.3724], ["Ga", 0.3333, 0.6667, 0.3724], ["Ga", 0.3333, 0.1667, 0.3724], ["Ga", 0.5, 0.5, 0.3724], ["Ga", 0.6667, 0.8333, 0.3724], ["Ga", 0.5, 0.0, 0.3724], ["Ga", 0.6667, 0.3333, 0.3724], ["Ga", 0.8333, 0.6667, 0.3724], ["Ga", 0.8333, 0.1667, 0.3724], ["N", 0.1667, 0.6667, 0.3589], ["N", 0.3333, 1.0, 0.3589], ["N", 0.1667, 0.1667, 0.3589], ["N", 0.3333, 0.5, 0.3589], ["N", 0.5, 0.8333, 0.3589], ["N", 0.5, 0.3333, 0.3589], ["N", 0.6667, 0.6667, 0.3589], ["N", 0.8333, 1.0, 0.3589], ["N", 0.6667, 0.1667, 0.3589], ["N", 0.8333, 0.5, 0.3589], ["N", 0.0, 0.8333, 0.3589], ["N", 1.0, 0.3333, 0.3589], ["H", 0.3333, 1.0, 0.3374], ["H", 0.1667, 0.1667, 0.3374], ["H", 0.3333, 0.5, 0.3374], ["H", 0.5, 0.8333, 0.3374], ["H", 0.6667, 0.6667, 0.3374], ["H", 0.6667, 0.1667, 0.3374], ["H", 0.8333, 0.5, 0.3374], ["H", 0.0, 0.8333, 0.3374], ["H", 1.0, 0.3333, 0.3374], ["Ga", 0.9985, 0.4973, 0.0037], ["Ga", 0.1645, 0.8272, 0.0001], ["Ga", 0.0001, 0.0006, 0.9984], ["Ga", 0.1682, 0.3336, 0.0024], ["Ga", 0.3335, 0.6656, 0.0026], ["Ga", 0.334, 0.1608, 0.9985], ["Ga", 0.503, 0.4969, 0.9981], ["Ga", 0.6654, 0.832, 0.9981], ["Ga", 0.5049, 0.0068, 0.0006], ["Ga", 0.6711, 0.3362, 0.0011], ["Ga", 0.837, 0.6702, 0.9996], ["Ga", 0.8353, 0.1649, 0.001], ["N", 0.167, 0.6657, 0.0154], ["N", 0.3331, 0.9955, 0.0126], ["N", 0.1699, 0.1657, 0.0124], ["N", 0.3389, 0.5001, 0.0142], ["N", 0.4996, 0.8371, 0.0131], ["N", 0.4995, 0.3273, 0.0131], ["N", 0.6682, 0.666, 0.0124], ["N", 0.8332, 0.9968, 0.013], ["N", 0.6688, 0.168, 0.0145], ["N", 0.8344, 0.5038, 0.0143], ["N", 0.0023, 0.8364, 0.0132], ["N", 0.0, 0.329, 0.0154], ["Ga", 0.167, 0.6673, 0.0556], ["Ga", 0.3333, 0.9994, 0.0543], ["Ga", 0.1671, 0.1658, 0.0542], ["Ga", 0.3349, 0.5, 0.0549], ["Ga", 0.5006, 0.8345, 0.0545], ["Ga", 0.4995, 0.3325, 0.0542], ["Ga", 0.6667, 0.6665, 0.0538], ["Ga", 0.8333, 0.999, 0.0541], ["Ga", 0.667, 0.1669, 0.0552], ["Ga", 0.833, 0.501, 0.0552], ["Ga", 1.0, 0.8339, 0.0543], ["Ga", 0.9997, 0.3322, 0.0557], ["N", 0.0, 0.5, 0.0682], ["N", 0.1667, 0.8333, 0.0682], ["N", 0.0, 0.0, 0.0682], ["N", 0.1667, 0.3333, 0.0682], ["N", 0.3333, 0.6667, 0.0682], ["N", 0.3333, 0.1667, 0.0682], ["N", 0.5, 0.5, 0.0682], ["N", 0.6667, 0.8333, 0.0682], ["N", 0.5, 0.0, 0.0682], ["N", 0.6667, 0.3333, 0.0682], ["N", 0.8333, 0.6667, 0.0682], ["N", 0.8333, 0.1667, 0.0682], ["Ga", 0.0, 0.5, 0.1095], ["Ga", 0.1667, 0.8333, 0.1095], ["Ga", 0.0, 0.0, 0.1095], ["Ga", 0.1667, 0.3333, 0.1095], ["Ga", 0.3333, 0.6667, 0.1095], ["Ga", 0.3333, 0.1667, 0.1095], ["Ga", 0.5, 0.5, 0.1095], ["Ga", 0.6667, 0.8333, 0.1095], ["Ga", 0.5, 0.0, 0.1095], ["Ga", 0.6667, 0.3333, 0.1095], ["Ga", 0.8333, 0.6667, 0.1095], ["Ga", 0.8333, 0.1667, 0.1095], ["N", 0.1667, 0.6667, 0.123], ["N", 0.3333, 1.0, 0.123], ["N", 0.1667, 0.1667, 0.123], ["N", 0.3333, 0.5, 0.123], ["N", 0.5, 0.8333, 0.123], ["N", 0.5, 0.3333, 0.123], ["N", 0.6667, 0.6667, 0.123], ["N", 0.8333, 1.0, 0.123], ["N", 0.6667, 0.1667, 0.123], ["N", 0.8333, 0.5, 0.123], ["N", 0.0, 0.8333, 0.123], ["N", 1.0, 0.3333, 0.123], ["Ga", 0.1667, 0.6667, 0.1642], ["Ga", 0.3333, 1.0, 0.1642], ["Ga", 0.1667, 0.1667, 0.1642], ["Ga", 0.3333, 0.5, 0.1642], ["Ga", 0.5, 0.8333, 0.1642], ["Ga", 0.5, 0.3333, 0.1642], ["Ga", 0.6667, 0.6667, 0.1642], ["Ga", 0.8333, 1.0, 0.1642], ["Ga", 0.6667, 0.1667, 0.1642], ["Ga", 0.8333, 0.5, 0.1642], ["Ga", 0.0, 0.8333, 0.1642], ["Ga", 1.0, 0.3333, 0.1642], ["N", 0.0, 0.5, 0.1777], ["N", 0.1667, 0.8333, 0.1777], ["N", 0.0, 0.0, 0.1777], ["N", 0.1667, 0.3333, 0.1777], ["N", 0.3333, 0.6667, 0.1777], ["N", 0.3333, 0.1667, 0.1777], ["N", 0.5, 0.5, 0.1777], ["N", 0.6667, 0.8333, 0.1777], ["N", 0.5, 0.0, 0.1777], ["N", 0.6667, 0.3333, 0.1777], ["N", 0.8333, 0.6667, 0.1777], ["N", 0.8333, 0.1667, 0.1777], ["Ga", 0.0, 0.5, 0.219], ["Ga", 0.1667, 0.8333, 0.219], ["Ga", 0.0, 0.0, 0.219], ["Ga", 0.1667, 0.3333, 0.219], ["Ga", 0.3333, 0.6667, 0.219], ["Ga", 0.3333, 0.1667, 0.219], ["Ga", 0.5, 0.5, 0.219], ["Ga", 0.6667, 0.8333, 0.219], ["Ga", 0.5, 0.0, 0.219], ["Ga", 0.6667, 0.3333, 0.219], ["Ga", 0.8333, 0.6667, 0.219], ["Ga", 0.8333, 0.1667, 0.219], ["N", 0.1667, 0.6667, 0.2325], ["N", 0.3333, 1.0, 0.2325], ["N", 0.1667, 0.1667, 0.2325], ["N", 0.3333, 0.5, 0.2325], ["N", 0.5, 0.8333, 0.2325], ["N", 0.5, 0.3333, 0.2325], ["N", 0.6667, 0.6667, 0.2325], ["N", 0.8333, 1.0, 0.2325], ["N", 0.6667, 0.1667, 0.2325], ["N", 0.8333, 0.5, 0.2325], ["N", 0.0, 0.8333, 0.2325], ["N", 1.0, 0.3333, 0.2325], ["H", 0.3333, 1.0, 0.254], ["H", 0.1667, 0.1667, 0.254], ["H", 0.3333, 0.5, 0.254], ["H", 0.5, 0.8333, 0.254], ["H", 0.6667, 0.6667, 0.254], ["H", 0.6667, 0.1667, 0.254], ["H", 0.8333, 0.5, 0.254], ["H", 0.0, 0.8333, 0.254], ["H", 1.0, 0.3333, 0.254], ["O", 0.169, 0.3603, 0.9632], ["La", 0.6853, 0.4944, 0.926], ["O", 0.758, 0.1199, 0.749], ["O", 0.5176, 0.3949, 0.695], ["O", 0.4411, 0.4935, 0.6316], ["O", 0.1702, 0.6982, 0.8861], ["O", 0.9332, 0.5024, 0.7382], ["O", 0.6223, 0.8174, 0.9615], ["O", 0.3218, 0.1235, 0.9593], ["O", 0.1526, 0.5014, 0.9202], ["O", 0.8472, 0.1873, 0.6966], ["O", 0.0278, 0.862, 0.92], ["Si", 0.7194, 0.6526, 0.8562], ["Si", 0.0091, 0.741, 0.9424], ["Si", 0.7707, 0.9354, 0.8833], ["O", 0.1153, 0.1272, 0.9091], ["O", 0.8302, 0.0811, 0.8664], ["O", 0.7087, 0.3413, 0.9628], ["La", 0.4787, 0.7714, 0.9283], ["La", 0.2138, 0.9734, 0.8673], ["O", 0.3798, 0.8676, 0.8558], ["Si", 0.9579, 0.9546, 0.7232], ["O", 0.9872, 0.8279, 0.6728], ["Si", 0.3589, 0.1808, 0.7778], ["O", 0.8116, 0.1625, 0.9631], ["O", 0.9727, 0.6047, 0.922], ["Si", 0.2778, 0.6056, 0.7537], ["Si", 0.0362, 0.5431, 0.7648], ["La", 0.6612, 0.421, 0.7359], ["O", 0.6133, 0.1802, 0.66], ["Si", 0.641, 0.8369, 0.7093], ["O", 0.1926, 0.6136, 0.8351], ["La", 0.9025, 0.7851, 0.7866], ["O", 0.7753, 0.8149, 0.865], ["O", 0.5482, 0.5734, 0.8536], ["O", 0.811, 0.599, 0.6993], ["O", 0.5803, 0.0597, 0.8083], ["O", 0.5105, 0.57, 0.9094], ["O", 0.9794, 0.9916, 0.8068], ["Si", 0.4537, 0.0763, 0.6489], ["O", 0.5162, 0.2607, 0.7933], ["O", 0.709, 0.2989, 0.8354], ["O", 0.6252, 0.2122, 0.718], ["O", 0.3067, 0.3825, 0.8805], ["La", 0.64, 0.5759, 0.6664], ["O", 0.793, 0.649, 0.8271], ["O", 0.076, 0.0838, 0.7052], ["O", 0.8868, 0.4097, 0.6654], ["O", 0.8217, 0.2031, 0.6297], ["O", 0.5549, 0.7216, 0.6858], ["La", 0.8, 0.0565, 0.7903], ["La", 0.064, 0.2676, 0.8671], ["O", 0.6137, 0.8989, 0.8913], ["La", 0.3196, 0.8642, 0.8054], ["O", 0.3053, 0.6322, 0.6293], ["O", 0.1243, 0.4562, 0.7585], ["La", 0.3166, 0.3242, 0.9297], ["Si", 0.0592, 0.554, 0.9021], ["O", 0.0045, 0.0152, 0.9602], ["O", 0.3608, 0.0002, 0.6767], ["O", 0.6098, 0.9653, 0.7032], ["Si", 0.7092, 0.1284, 0.7176], ["Si", 0.1102, 0.1421, 0.8152], ["O", 0.852, 0.6936, 0.6287], ["La", 0.6029, 0.0966, 0.8741], ["O", 0.5066, 0.4663, 0.9608], ["Si", 0.1529, 0.4946, 0.9545], ["O", 0.536, 0.0776, 0.9579], ["La", 0.0334, 0.4308, 0.7008], ["La", 0.3415, 0.7617, 0.6785], ["O", 0.3714, 0.6439, 0.8774], ["Si", 0.2896, 0.4842, 0.6417], ["Si", 0.7082, 0.2046, 0.9486], ["O", 0.2987, 0.0153, 0.7765], ["O", 0.1442, 0.7968, 0.9619], ["Si", 0.7624, 0.2979, 0.6467], ["O", 0.0946, 0.6805, 0.6933], ["O", 0.6525, 0.604, 0.7633], ["O", 0.7093, 0.874, 0.6327], ["O", 0.3956, 0.254, 0.7469], ["O", 0.1632, 0.3415, 0.6281], ["O", 0.765, 0.5738, 0.8792], ["O", 0.8612, 0.6783, 0.96], ["Si", 0.583, 0.7002, 0.7691], ["O", 0.4087, 0.6271, 0.7731], ["O", 0.7136, 0.2171, 0.9154], ["Si", 0.9996, 0.9942, 0.9269], ["O", 0.3811, 0.9908, 0.9122], ["O", 0.4888, 0.2577, 0.92], ["O", 0.2978, 0.6347, 0.9639], ["O", 0.4591, 0.9576, 0.6294], ["O", 0.8486, 0.9489, 0.9132], ["O", 0.3896, 0.1597, 0.6313], ["Si", 0.4249, 0.1067, 0.9363], ["Si", 0.0006, 0.8269, 0.6393], ["O", 0.3039, 0.6406, 0.7212], ["O", 0.9516, 0.5507, 0.7912], ["O", 0.9158, 0.968, 0.7545], ["O", 0.0146, 0.4857, 0.966], ["O", 0.0372, 0.2397, 0.8183], ["O", 0.4385, 0.124, 0.8427], ["O", 0.245, 0.2086, 0.7943], ["O", 0.971, 0.4329, 0.8801], ["O", 0.6723, 0.8093, 0.7938], ["O", 0.1973, 0.6917, 0.7664], ["La", 0.9218, 0.5349, 0.8392], ["O", 0.1552, 0.1298, 0.8474], ["Si", 0.4361, 0.5391, 0.8784], ["Si", 0.281, 0.703, 0.8614], ["Si", 0.5646, 0.1933, 0.8188], ["O", 0.6032, 0.7939, 0.7412], ["O", 0.9963, 0.8252, 0.7258], ["O", 0.2533, 0.4911, 0.674], ["Si", 0.9745, 0.7206, 0.6987], ["La", 0.8685, 0.044, 0.6605], ["O", 0.0129, 0.9763, 0.6291], ["La", 0.3314, 0.1754, 0.7024], ["O", 0.1229, 0.8334, 0.8302], ["O", 0.1324, 0.8151, 0.6283], ["O", 0.8093, 0.8939, 0.7033], ["O", 0.7127, 0.3836, 0.6262]]}, "definitions": "The barrier for holes is the channel's valence edge less the insulator's, and that for electrons is the insulator's conduction edge less the channel's. By our own rule, the glass's valence edge passes over one filled level for every 20 anions, which in oxides usually puts it 0.2 to 0.7 eV under the highest, and with nitrogen can put it further. Its conduction edge passes over up to as many empty levels that are spread over fewer than ten atoms.", "run_times": ["r²SCAN and HSE06 on the channel's crystal (4 atoms): 11 s on 16 vCPUs (Intel Xeon).", "melt, quench and vibrations of the glass with PET-MAD, 6 runs (112 atoms): 1,949 to 2,708 s each on 4 vCPUs (AMD EPYC).", "r²SCAN relaxation of the glass in the DFT code, 6 runs (112 atoms): 209 to 543 s each on 16 vCPUs (AMD EPYC).", "levels of the glass in the DFT code, once with HSE06 and twice with dielectric-dependent PBE0, 6 runs (112 atoms): 307 to 638 s each on 16 vCPUs (AMD EPYC).", "melt and quench of the insulator on the channel with PET-MAD, 10 runs (289 atoms): 918 to 1,954 s each on 16 vCPUs (AMD EPYC, Intel Xeon).", "r²SCAN relaxation of the stack in the DFT code, 10 runs (379 atoms): 397 to 1,774 s each on 16 vCPUs (AMD EPYC, Intel Xeon)."]}